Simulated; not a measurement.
{"formula": "Cu3Cr(PO4)4", "space_group": "Pm", "property": "magnetic ground state among collinear orders", "method": {"name": "r²SCAN+U (U = 3 eV on Cu and 1 eV on Cr)", "program": "dft", "known_error": "On oxides and halides with a U in our tests, it told rightly whether a magnet has a net moment or is an antiferromagnet in 158 of 184, missed measured ordered moments by 0.3 μB on average, and gave an order to 10 of 11 that really have none. Its competing phases and elements may have used one too. Put on one zero, their energies agreed within 0.13 meV per atom in nine of ten, but about one magnetic run in fifty ended in another state."}, "notes": ["The moments are spins alone, and a site's is that within a sphere whose radius is about 0.4 of its atom's shortest bond.", "A label such as Cu1 counts that element's sites, in the structure's order.", "In our tests on ten oxides and oxychlorides of divalent Cu, the gap in r²SCAN with a U missed measured ones by 0.4 eV on average, and was from 1.0 too narrow to 0.4 too wide."], "caution": "Some of these results are doubtful; see the notes after them.", "structure": {"cell": {"a": 4.898, "b": 5.901, "c": 9.844, "beta": 92.28}, "sites": [["Cu", "1a", 0, 0, 0], ["Cu", "1a", 0.2724, 0, 0.4887], ["Cu", "1b", 0.5078, 0.5, 0.886], ["Cr", "1b", 0.8484, 0.5, 0.407], ["P", "1a", 0.4439, 0, 0.8032], ["P", "1a", 0.8268, 0, 0.2889], ["P", "1b", 0.3018, 0.5, 0.5859], ["P", "1b", 0.9694, 0.5, 0.0873], ["O", "1a", 0.1343, 0, 0.3108], ["O", "1a", 0.1366, 0, 0.8289], ["O", "1a", 0.4772, 0, 0.6506], ["O", "1a", 0.7532, 0, 0.1372], ["O", "1b", 0.0316, 0.5, 0.2413], ["O", "1b", 0.2632, 0.5, 0.7383], ["O", "1b", 0.6005, 0.5, 0.5559], ["O", "1b", 0.6579, 0.5, 0.0617], ["O", "2c", 0.1089, 0.2982, 0.0197], ["O", "2c", 0.1272, 0.3086, 0.5132], ["O", "2c", 0.5979, 0.2, 0.8717], ["O", "2c", 0.6956, 0.2124, 0.359]], "relaxed_in": "r²SCAN+U (U = 3 eV on Cu and 1 eV on Cr)", "starting_structure": "a calculated one from the Alexandria database"}, "values": {"magnetic_order": "ferromagnetic", "kind_of_order_is_decided_in_this_method": true, "net_moment_μB_per_formula_unit": 3.0, "magnetisation_T": 0.12, "site_moments_μB": {"Cu1": 0.05, "Cu2": 0.7, "Cu3": 0.1, "Cr": 1.89, "O12": -0.08}, "list_of_orders": [{"order": "parallel spins", "energy_meV_per_magnetic_atom": 0}, {"order": "spins opposed in none of the Cr–Cu2 pairs at 3.68 Å, none at 4.18 Å and all at 9.81 Å", "energy_meV_per_magnetic_atom": 1.3}, {"order": "spins opposed in none of the Cr–Cu2 pairs at 3.68 Å, all at 4.18 Å and all at 9.81 Å", "energy_meV_per_magnetic_atom": 1.3}, {"order": "spins opposed in none of the Cr–Cu2 pairs at 3.68 Å, all at 4.18 Å and none at 9.81 Å", "energy_meV_per_magnetic_atom": 1.7}, {"order": "spins opposed in all of the Cr–Cu2 pairs at 3.68 Å, all at 4.18 Å and none at 9.81 Å", "energy_meV_per_magnetic_atom": 27}]}, "ground_state": {"method": "r²SCAN+U", "program": "dft", "energy_above_hull_meV_per_atom": 127}, "notes_on_the_results": {"notes": ["By their coarse meshes of k-points, the list's energies can be several meV off.", "This is the lowest state found from 17 collinear starts. The list's distances and energies, per magnetic atom, are from rougher runs with fewer k-points, on the structure relaxed from parallel spins. With the full k-points, and relaxed only where that promised a gain, the best other state lies 1.3 meV per magnetic atom higher. The list leaves out further states, from +3.7 up. The atoms that count as magnetic here are 1/3 of the Cu and all of the Cr.", "The electrons with a U may settle in several states, and this is the lowest that a search found in this cell."]}}